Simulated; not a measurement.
{"formula": "SrPd2Cu3", "space_group": "P6/mmm", "property": "surface energy and work function", "of": {"face": "(1 0 -1 1)", "terminations": ["half a plane of Pd, with Cu at 0.51 Å beneath it as cut", "half a plane of Pd, with SrCu2 at 1.03 Å beneath it as cut"]}, "method": {"name": "r²SCAN on a slab", "program": "dft", "known_error": "In our r²SCAN tests, work functions were 0.2 eV too low on average and up to 0.7 (37 faces of 16 crystals), and five elements' mean surface energies within 21% of measurement; compounds' are untested."}, "notes": ["The surface stress is rough: in our test on one face of a metal, it went from 0.8 to 1.9 N/m with the mesh and the thickness.", "The cut leaves half of one plane on each side, and a face that ends in a whole plane can have very different values.", "The slab's two sides differ, so its energy and stress are their means, and any pair of numbers is in the order of the terminations.", "The slab is bare and stoichiometric. A learned potential (PET-OMat) chose its cut and starting positions, from which r²SCAN relaxed it, with its middle held. A reconstruction may have been missed, and no other thickness was tried."], "structure": {"cell": {"a": 5.256, "c": 4.203}, "sites": [["Sr", "1a", 0, 0, 0], ["Pd", "2c", "1/3", "2/3", 0], ["Cu", "3g", 0.5, 0, 0.5]], "relaxed_in": "r²SCAN", "starting_structure": "a calculated one from the Open Quantum Materials Database", "slab": {"atoms": 60, "thickness_A": 15.4, "surface_cell": {"a": 6.73, "b": 10.03, "gamma": 74.8}}}, "values": {"mean_surface_energy_J_per_m2": 1.34, "work_function_eV": [4.22, 3.26], "mean_tensile_surface_stress_averaged_over_directions_N_per_m": 1.1, "outer_atoms_move_out_from_slab_middle_A": [{"Pd": -0.19}, {"Pd": -0.18}]}, "ground_state": {"method": "r²SCAN", "program": "dft", "energy_above_hull_meV_per_atom": 28, "magnetic_order": "none"}, "notes_on_the_results": {"notes": ["The cut breaks 18.4 Pd–Cu (2.59 Å), 18.4 Sr–Cu (3.36 Å), 7.7 Sr–Pd (3.03 Å), 6.1 Cu–Cu (2.63 Å) and 4.6 Pd–Pd (3.03 Å) bonds per nm², for the two new faces together.", "Another cut of this face gives 1.34 J/m², as the mean of its two sides.", "Another cut of this face gives 1.34 J/m²."]}, "run_times": {"this_property": ["The learned potential PET-OMat, first guess at the structure, which DFT may not use (6 atoms): 9 s on 4 vCPUs (AMD EPYC).", "The learned potential PET-OMat, screening and relaxations of candidate slabs, 4 runs (at most 112 atoms): from 45 s (1 face) to 2.4 min (12 faces) on 16 vCPUs, summing to 4.8 min.", "r²SCAN relaxation in a fixed cell, 6 runs (cell with vacuum): from 13 s (24 atoms, 49 k-points, 4 steps) to 2.6 min (60 atoms, 24 k-points, 4 steps) on 16 vCPUs, summing to 7.3 min.", "r²SCAN single point, 8 runs: from 20 s (18 atoms, 143 k-points, cell with vacuum) to 3.0 min (60 atoms, 54 k-points, cell with vacuum) on 16 vCPUs (AMD EPYC), summing to 9.4 min.", "r²SCAN single point, 3 runs (6 atoms): from 16 s (1,936 k-points) to 57 s (2,541 k-points) on 4 vCPUs (AMD EPYC), summing to 2.0 min.", "Together these used 5.9 vCPU-hours.", "These runs were for 6 cuts of its faces together."]}}